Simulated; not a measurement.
{"material": "amorphous Al₆₄Hf₃₆ oxynitride with 31% N", "family": "amorphous high-κ oxides", "design": {"base": "Al", "second": "Hf", "second_percent": 36, "third": null, "third_percent": 0, "fourth": null, "fourth_percent": 0, "nitrogen": 31}, "nominal_atomic_percent": {"Al": 26.07, "Hf": 14.67, "N": 18.37, "O": 40.89}, "method": "One cell of this glass, which learned potentials quenched from the melt and DFT then relaxed. One cell's values scatter about the glass's. Springs kept the hot anions from pairing. So fast a quench leaves more disorder than a real glass has, and the composition may really crystallise or unmix. VASP then calculated the cells in r²SCAN+rVV10 at one k-point, without spin. A cell counts as relaxed if no force is over 0.15 eV/Å. A learned potential proposes how the ions follow a strain or a field, and directions in which it slides are pinned. That can leave one cell's modulus a fifth too high. The moduli are Voigt's averages, an upper bound. Neighbours are counted within 1.32 times the cation's usual distance to its three nearest anions, and their means are over the cations. The mean bond length averages each kind of bond's median. The formation energy is from the elements' crystals and molecules, whose runs had their own cutoff and k-meshes, with no correction. The electrons' responses are plain r²SCAN's. The spectrum is of independent electrons on a finer mesh, with the empty bands raised by HSE06's shift. Tauc's line is fitted where α is 30,000 to 200,000 per cm, and no gap is given where it ends well below the cells' lowest transitions. The index is at 633 nm, from ε∞ in a finite field, with that spectrum's dispersion.", "check_against_measurements": {"summary": "Against measurements on dense films and bulk glasses of oxides and oxynitrides, this method's mean error, and its root-mean-square error in a change, were: density 1% low and 5% (45 cases); Young's modulus 18% low and 21% (29 cases); index 1% high and 3% (34 cases); dielectric constant κ 3% low and 37% (76 cases); Tauc gap 13% low and 23% (31 cases, and 1 with no value). Over amorphous materials of all sorts, they were 1% high and 2% for 50 bond lengths, and 1% high and 13% for 53 coordination numbers. No formation energy or thermal conductivity was compared.", "properties": {"density": {"bar": "met", "least_change_taken_as_resolved": "12%"}, "Young's modulus": {"bar": "missed, with an error in a change of 21% (23% among films), against a bar of 11% and 64% for predicting no change", "least_change_taken_as_resolved": "26%"}, "refractive index": {"bar": "missed, with an error in a change of 4.1% among films, against a bar of 3.5% and 19% for predicting no change", "least_change_taken_as_resolved": "7%"}, "dielectric constant κ": {"bar": "missed, with an error in a change of 37% (45% among films), against a bar of 15% and 90% for predicting no change", "least_change_taken_as_resolved": "57%"}, "Tauc gap": {"bar": "missed, with an error in a change of 23%, against a bar of 9% and 39% for predicting no change", "least_change_taken_as_resolved": "26%"}, "mean bond length": {"bar": "missed, with an error in a change of 2.7% among films, against a bar of 2% and 22% for predicting no change", "least_change_taken_as_resolved": "4%"}, "mean coordination number": {"bar": "missed, with an error in a change of 13% (15% among films), against a bar of 10% and 69% for predicting no change", "least_change_taken_as_resolved": "17%"}}}, "atoms_in_the_cell": {"Al": 27, "Hf": 15, "N": 19, "O": 42}, "density_g_per_cm3": 6.008, "youngs_modulus_gpa": 162.545, "mean_coordination": 4.929, "mean_bond_length_angstrom": 1.96, "formation_energy_ev_per_atom": -2.754, "static_dielectric_constant": 13.64, "refractive_index": 2.028, "tauc_gap_ev": 4.375, "bulk_modulus_gpa": 125.391, "shear_modulus_gpa": 63.299, "electronic_dielectric_constant": 3.973, "hse06_gap_between_levels_at_gamma_ev": 4.15, "failures": [], "structure_from_the_learned_potential": {"cubic_cell_side_angstrom": 10.659, "positions_angstrom": {"Al": [[0.993, 3.562, 0.77], [2.77, 7.76, 9.381], [2.191, 1.76, 9.491], [6.288, 4.54, 2.064], [5.031, 2.402, 10.533], [4.294, 10.211, 10.137], [7.944, 6.226, 6.674], [6.99, 0.783, 9.569], [8.632, 0.925, 6.906], [3.443, 3.202, 2.512], [2.126, 4.387, 8.446], [7.789, 0.495, 3.964], [4.742, 2.545, 7.675], [9.542, 9.097, 5.811], [1.382, 9.753, 0.848], [6.22, 5.158, 4.963], [1.86, 6.602, 1.088], [8.683, 3.2, 5.566], [3.193, 6.316, 3.345], [0.509, 4.585, 5.927], [9.184, 9.778, 0.255], [4.996, 9.914, 2.804], [5.052, 5.363, 7.53], [3.957, 10.134, 7.016], [1.73, 6.581, 6.954], [0.47, 6.958, 3.987], [9.579, 5.535, 1.591]], "Hf": [[6.063, 8.151, 0.628], [9.955, 7.132, 8.694], [8.288, 2.38, 1.07], [5.614, 2.203, 4.837], [6.877, 8.765, 7.951], [0.378, 1.159, 2.504], [0.939, 9.933, 8.243], [3.264, 4.296, 5.276], [4.407, 5.493, 0.024], [9.892, 3.796, 8.659], [0.753, 1.715, 6.253], [5.398, 7.957, 4.917], [7.543, 5.423, 10.144], [7.995, 8.056, 3.173], [1.888, 9.762, 4.346]], "N": [[0.907, 0.894, 4.409], [1.434, 6.017, 5.23], [4.418, 6.187, 4.729], [4.655, 3.692, 1.143], [0.43, 5.357, 7.736], [8.324, 9.496, 4.481], [1.882, 3.459, 6.493], [7.681, 1.655, 5.419], [6.027, 8.4, 2.857], [10.179, 10.519, 6.826], [6.164, 6.111, 0.994], [5.35, 9.022, 6.682], [6.117, 3.837, 3.717], [1.317, 7.869, 8.142], [8.768, 7.863, 7.031], [8.085, 4.431, 1.525], [1.069, 3.288, 9.635], [5.105, 3.868, 6.37], [9.585, 2.535, 7.156]], "O": [[1.814, 8.179, 0.243], [2.435, 5.865, 9.973], [8.549, 5.496, 8.249], [7.575, 0.053, 7.985], [4.458, 7.527, 9.941], [4.518, 9.648, 1.118], [0.7, 5.215, 1.376], [3.711, 2.48, 4.138], [10.272, 2.643, 1.265], [8.326, 3.434, 9.837], [2.363, 9.809, 6.305], [8.024, 8.773, 1.149], [4.535, 1.141, 6.642], [8.816, 1.239, 2.729], [0.269, 8.53, 4.78], [7.211, 7.489, 9.54], [10.214, 3.616, 4.829], [7.837, 4.705, 5.792], [3.327, 9.576, 8.773], [1.751, 7.355, 2.858], [2.003, 2.493, 1.765], [3.731, 1.205, 10.316], [5.982, 0.602, 3.505], [2.736, 4.608, 3.312], [8.588, 0.68, 10.388], [3.899, 9.334, 4.092], [6.004, 9.885, 9.697], [9.996, 9.036, 9.508], [10.413, 10.056, 1.487], [6.205, 6.526, 6.924], [6.44, 1.589, 0.588], [9.461, 6.234, 10.566], [3.266, 5.71, 7.474], [7.169, 6.781, 4.627], [1.34, 0.216, 10.133], [3.532, 3.238, 8.832], [1.835, 1.114, 7.866], [5.882, 2.079, 8.932], [5.689, 4.981, 9.141], [3.544, 6.383, 1.625], [2.021, 10.419, 2.331], [9.668, 6.665, 2.979]]}}, "structure_relaxed_by_dft": {"cubic_cell_side_angstrom": 10.628, "positions_angstrom": {"Al": [[0.993, 3.561, 0.77], [2.762, 7.743, 9.329], [2.175, 1.753, 9.499], [6.24, 4.533, 2.05], [5.018, 2.402, 10.487], [4.278, 10.173, 10.104], [7.92, 6.218, 6.643], [6.979, 0.779, 9.541], [8.616, 0.925, 6.893], [3.447, 3.18, 2.498], [2.114, 4.368, 8.394], [7.757, 0.483, 3.965], [4.733, 2.577, 7.663], [9.519, 9.073, 5.803], [1.389, 9.727, 0.867], [6.201, 5.126, 4.934], [1.853, 6.597, 1.07], [8.668, 3.193, 5.536], [3.212, 6.324, 3.318], [0.51, 4.56, 5.925], [9.159, 9.735, 0.273], [4.964, 9.863, 2.797], [5.039, 5.387, 7.497], [3.912, 10.149, 6.992], [1.714, 6.568, 6.922], [0.475, 6.911, 3.972], [9.556, 5.491, 1.588]], "Hf": [[6.04, 8.115, 0.635], [9.921, 7.112, 8.668], [8.252, 2.373, 1.082], [5.593, 2.182, 4.837], [6.828, 8.726, 7.942], [0.367, 1.156, 2.491], [0.92, 9.91, 8.255], [3.249, 4.294, 5.248], [4.375, 5.472, 10.614], [9.856, 3.787, 8.631], [0.793, 1.674, 6.237], [5.404, 7.936, 4.926], [7.521, 5.406, 10.105], [7.984, 8.019, 3.166], [1.869, 9.691, 4.31]], "N": [[0.858, 0.85, 4.39], [1.456, 5.973, 5.202], [4.418, 6.17, 4.72], [4.655, 3.688, 1.133], [0.427, 5.356, 7.706], [8.284, 9.456, 4.484], [1.887, 3.45, 6.516], [7.659, 1.649, 5.411], [6.008, 8.357, 2.84], [10.159, 10.492, 6.823], [6.13, 6.084, 0.968], [5.303, 9.032, 6.671], [6.086, 3.807, 3.697], [1.309, 7.862, 8.101], [8.747, 7.843, 7.011], [8.038, 4.425, 1.516], [1.057, 3.282, 9.602], [5.099, 3.883, 6.348], [9.587, 2.527, 7.116]], "O": [[1.821, 8.17, 0.229], [2.411, 5.865, 9.934], [8.525, 5.476, 8.212], [7.559, 0.042, 7.961], [4.457, 7.51, 9.872], [4.485, 9.608, 1.115], [0.712, 5.209, 1.386], [3.689, 2.456, 4.126], [10.23, 2.668, 1.274], [8.298, 3.41, 9.808], [2.325, 9.843, 6.264], [8.012, 8.716, 1.157], [4.507, 1.183, 6.617], [8.781, 1.225, 2.724], [0.259, 8.468, 4.786], [7.225, 7.468, 9.525], [10.193, 3.627, 4.79], [7.795, 4.68, 5.797], [3.302, 9.561, 8.738], [1.752, 7.362, 2.855], [2.007, 2.484, 1.744], [3.727, 1.199, 10.274], [5.948, 0.578, 3.511], [2.763, 4.606, 3.28], [8.576, 0.67, 10.367], [3.888, 9.269, 4.093], [5.987, 9.851, 9.669], [9.976, 9.003, 9.501], [10.387, 9.997, 1.507], [6.189, 6.574, 6.919], [6.417, 1.575, 0.582], [9.459, 6.179, 10.526], [3.257, 5.709, 7.447], [7.164, 6.736, 4.611], [1.319, 0.234, 10.143], [3.547, 3.274, 8.838], [1.851, 1.108, 7.879], [5.879, 2.072, 8.891], [5.692, 4.979, 9.091], [3.539, 6.378, 1.597], [2.032, 10.397, 2.338], [9.638, 6.622, 2.976]]}}, "run_times": ["melt and quench on the learned potential PET-MAD-S 1.6 (with VASP's single points, to correct its pressure), 6 runs (101 to 103 atoms): 4,886 to 5,240 s each on 4 vCPUs (AMD EPYC).", "r²SCAN+rVV10 relaxation in VASP, 6 runs (101 to 103 atoms): 230 to 739 s each on 16 vCPUs (AMD EPYC, Intel Xeon).", "r²SCAN response to a field in VASP, 4 runs (101 to 103 atoms): 1,031 to 1,558 s each on 16 vCPUs (AMD EPYC).", "r²SCAN+rVV10 force constants in VASP, 4 runs (101 to 103 atoms): 389 to 838 s each on 16 vCPUs (AMD EPYC, Intel Xeon).", "r²SCAN+rVV10 elastic constants in VASP, 6 runs (101 to 103 atoms): 599 to 1,232 s each on 16 vCPUs (AMD EPYC, Intel Xeon).", "HSE06 levels in VASP, 4 runs (101 to 103 atoms): 101 to 220 s each on 16 vCPUs (AMD EPYC, Intel Xeon).", "r²SCAN optical spectrum in VASP, 4 runs (101 to 103 atoms): 435 to 593 s each on 16 vCPUs (AMD EPYC, Intel Xeon)."]}